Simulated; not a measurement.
{"film": "CuAl2", "face": "θ-CuAl₂(101)", "precursor": "[Cu(iPr-amd)]2", "co_reactants": ["Al(CH3)3"], "abbreviations": {"HiPr-amd": "N,N'-diisopropylacetamidine, C8H18N2", "iPr-amd": "N,N'-diisopropylacetamidinate, C8H17N2"}, "about": "A calculated cycle of thermal atomic layer deposition (ALD), in growth on one face of the film itself, so it says nothing of nucleation on another material. Its values are calculated, and use a measurement only where they say so. The precursor and the process may never have been tried, and volatility wasn't calculated. * marks an adsorbed species, (g) a gas and (s) a solid. Formulas show which atoms are joined, and no multiple bonds.", "caveat": "In rev-vdW-DF2's tests of this slab with Cl, CO and an adatom, a finer k-mesh than the energies' moved an energy of adsorption by up to 0.03 eV (2.5%), a wider cell (where the site was the same) by 0.01 eV (1.1%), and more held layers by 0.11 eV (10.4%), where the percentages are of those energies' mean size. By rev-vdW-DF2's static energies this ending would take up more Al even at the film's Al-poor limit, so a lone fragment here binds to a face that would probably be partly covered. The film is taken to be this form of the crystal, though it may grow in another, or be amorphous.", "series": ["Thermal ALD on θ-CuAl₂(101) with Al(CH3)3, in which the metal's precursor changes", "Thermal ALD on θ-CuAl₂(101) from [Cu(iPr-amd)]2, in which the co-reactant changes", "Thermal ALD from [Cu(iPr-amd)]2 and Al(CH3)3, in which the film or its face changes"], "conditions": "[Cu(iPr-amd)]2 at 10 Pa for 2 s, then Al(CH3)3 at 100 Pa for 10 s, each followed by 5 s in vacuum. Single Cu(iPr-amd) units are in equilibrium with larger molecules, which are taken to land as such units with no barrier. Single Al(CH3)3 units are in equilibrium with larger molecules, which are taken to land as such units with no barrier.", "method": {"slab": "The slab was cut from the crystal at rev-vdW-DF2's lattice (a = 6.044, c = 4.870 Å), and is 6.3 Å thick, with its lowest 42% of atoms held and Al and Cu outermost. In rev-vdW-DF2 its surface energy is 20% above that of the lowest face that was tried, (001), at chemical potentials midway between those of the film's equilibria with its two neighbouring solids.", "dft": "Plane-wave PAW DFT in our DFT code. Each adsorbed fragment and each step was calculated alone on a slab about 11 to 14 Å wide. Learned potentials proposed poses and paths, and rev-vdW-DF2 gave the structures and the adsorbates' harmonic vibrations. r²SCAN+rVV10, optB88-vdW and RPBE are single points on those. optB88-vdW is close kin to rev-vdW-DF2, so their agreement shows little. RPBE has no dispersion, and can leave a molecule unbound on those structures, which acts as a false barrier to its landing, so its kinetics means little for bulky precursors.", "network": "The steps were listed by rule: the loss of each ligand, the scissions of small fragments, chosen transfers of H and of ligands, and the ways to volatile products. A step outside that list may be faster. A metal complex or silane that any of our cycles doses is taken only in the pose in which it lands, even where a step makes it on the face. Some have a form that is lower by 0.2 to about 2 eV, so such a step can be far too slow. A larger ligand breaks down only by the one or two routes that a rough search with the learned potential PET-MAD found easiest, and takes H in one order. That choice matters: for one Ru precursor, adding other cycles' carbon fragments cut the growth 7 to 600 times, and the precursor's own deposition thousands of times. The co-reactant by itself runs on all this cycle's steps, which depend on the precursor's ligands, so its own deposit, and whether growth counts as self-limited, can differ greatly between cycles on one face.", "rates": "Harmonic transition-state theory, on the adsorbates' own modes less a saddle's lowest, with those under 50 cm⁻¹ raised to that, and ideal gases with their full entropy. There's no tunnelling, and equivalent paths count once. Diffusion and a molecule's landing in its adsorbed state are assumed to have no barrier. An atom joins or leaves a solid, with no barrier, as a bare adatom. On a flat face a lone one usually lies well above the solid, so the last ligand may leave more easily at a real step or island. A metal atom can also do so with one of the face's O, as at a kink, and in a further run with one halogen. Either can give etching, which may or may not be real. Where DFT's layers of a compound film's own elements, or of Al or Zn, gather into islands, atoms also pass straight between those and the solids, which can speed etching as well as growth, though a step's values are a lone adatom's. Other atoms first have to leave theirs.", "simulation": "Our own mean-field rate equations, with 15 sites a nm² and nothing fitted to measurements, ran from the clean face for up to 100 cycles. Residues can go on building up for thousands, so even a growth that isn't marked as still changing may later fall, or stop. By-products never return, one with a metal, Si or B but no C or H leaves no faster than its vapour pressure in that functional allows (where it isn't also a reactant, and the calculated solids and 100 Pa of O2 can make it up; RPBE's is often many powers of ten above the others', and can give false etching), and the face keeps its structure. In a cycle, residues stay on top and block the face, and a solid that their chemical potentials favour is only noted. The precursor was also run by itself, on the steps that all its cycles on this face share, and once more with its metal's carbides, nitrides, oxides and phosphides free to grow and one atomic layer of the film within reach. Any carbon of its own can also become graphite, with no barrier, in a third such run, and in no other. In those three its own O, and its N except on a nitride, are crowded as its other fragments are. No other solid has a surface of its own, so the model can miss the growth of an oxide that ends a real window. The cycles ended sooner only where they repeated exactly, or were very slow to integrate. Any others are marked as still changing if their deposit varied by over 5% plus 0.005 atoms a nm² in the last 30, unless they swing. A swing's mean can depend on the time steps. The metal and each calculated compound of the film's two elements can grow, with no barrier to nucleation or to mixing, though a bare metal atom reaches a compound only through its pure solid, and one atomic layer of the earlier film can react in each cycle, or in the whole of a reactant's run by itself. Many windows rest on that depth. Bare foreign adatoms that are under 1e-20 a site name no solid, unless the face also holds islands of them, or bare carbon chains.", "crowding": "A fragment's binding weakens as in DFT's layers of it, or of one with the same two or more atoms other than H, and steeply beyond the densest, which a small cell can make too sharp for a large ligand. Any other, and NH3, is raised by the layer's spreading pressure times its van der Waals footprint, and if it's volatile by at most its binding. Any attraction in DFT's layers is left out, unless single atoms gather into islands. A gas with a calculated vapour pressure counts as volatile above 1e-4 Pa, a sharp switch that can itself start or stop the growth. Only this cycle's own layers lend their curves, so another cycle on this face may crowd the same fragment differently. A molecule that may lie on top of the layer takes almost no room, so one that evaporates slowly can pile up past a layer. A metal complex's saddle is raised as its reactants are, and any other by the mean of its two sides. There are no hydrogen bonds between unlike species, so NH3 and H2O are hindered too much. In 5678 of our rev-vdW-DF2 calculations of a fragment or a saddle in a layer of another, made after this rule was chosen, the mean rise was 0.52 eV, and 0.80 eV by this rule, whose mean error was 0.50 eV (77% of the rises' mean size). 40% of those layers were of O, CO, Cl or F, and 75% on pure metals. A full layer can jam, since a step's products need their whole size in it, which can give a false lack of growth. Growth can be very sensitive to those sizes: making one residue 7% smaller cut one cycle's a hundredfold, and giving fragments that differ only in H their own sizes, in place of one, moved some onsets by over 200 K, in several functionals alike. The model also assumes that H crowds only H, that bare metal atoms crowd only each other, that a co-reactant's own O, N, halogen, Si, B, Al or Zn species crowd only each other (but for O beside a halide or oxide precursor), and that all the rest crowd each other. In DFT's layers those groups do crowd each other. The assumption stands in for a real layer's defects and for reactions on top of it, so the groups' amounts can add up to more than a real face holds. One further run has a single group. Where a layer was calculated in two cells, and its lone fragment binds more strongly in the wider one than in the narrower, that gain is left out, as is any smaller repulsion."}, "checks_against_measurements": ["This model missed our pass mark against published processes (70% of each outcome right, and temperatures within 50 K, better than guessing their median and 75% in order). So did an earlier version, whose cases guided its changes. It ran at its own doses, on flat faces, and is fitted to no case, but wasn't built blind to any. Growth counted, self-limited or not, at any temperature that the paper tried, unless one foreign solid stayed favoured. The figures are rev-vdW-DF2's. Its new cases are too few for a pass. Of 6 processes that grew the metal, it grew it in 3, but all of those are just old cases with one more dose. In 6 that grew an oxide or a nitride, it grew no metal, but nothing else either. For 7 precursors, its temperatures of decomposition were a mean 219 K from the published ones (42% of the absolute temperature; +162 K with its sign), or 120 K (23%; +40 K) if their carbon can become graphite, against 85 K for guessing their median. Many of the published ones are only upper bounds, and one is disputed. On the old cases, which are no test of the changes, it grew the metal in 19 of the 24 that did (RPBE in 4, and rev-vdW-DF2 in 2 if every adsorbate crowds every other), and wrongly in 3 of the 11 that didn't. It was off by 78 K (16%; +58 K) in 18 lowest reported temperatures of growth, against 47 K for guessing, and by 267 K (50%; +255 K) in 8 of decomposition, or 126 K (24%; +37 K) with graphite, against 86 K. Temperatures outside 50 to 650 °C count as those ends, and without graphite 9 of the 15 precursors didn't decompose below 650 °C. Most of the processes that grew the metal burn the ligands of Ru, Rh or Ir, and none confirms the model's growth from a chloride, or of a silicide or an aluminide.", "The model also missed our pass mark on published processes for Co, Cu, Ni, Pt, W and four nitrides, with no silicide or aluminide among them. They were listed beforehand, but the model was then changed after runs on closely related cycles, and a few weren't calculated. In rev-vdW-DF2 it grew the metal in 13 of 15 that did (7 if every adsorbate crowds every other, and 4 in RPBE), though two of those were only a Cu precursor's own decomposition. The count stayed at 13 until more of nitrogen's steps were added, which made it 14, but that came after these results had been seen, so the gain is no test. It grew the metal in just 2 of 12 more that had been set aside as poorer tests. It grew a conducting nitride in 2 of 10 that did, and only from 450 °C. Of 28 that gave an oxide, another nitride or nothing, it wrongly grew the conductor in 11 (4 with that crowding), and nothing in 14. With O₂ or O₃ as the only co-reactant, all 12 processes of Co, Cu, Ni and W really gave oxides, but it gave the metal in 7. It was off by a mean 122 K (23% of the absolute temperature; +89 K with its sign) in 11 lowest reported temperatures of growth, most of all on the nitrides, against 79 K for guessing their median. In 11 temperatures of decomposition, many only bounds and none on Cu or Ni, it was off by 264 K (51%; +264 K), or 135 K (26%; +84 K) with graphite, against 66 K. Those figures count as 650 °C the 2 that didn't grow below that, and the 7 that didn't decompose (1 with graphite).", "Against the tabulated enthalpies of 26 whole reactions of 12 precursors (halides, carbonyls and RuO₄), for each molecule of precursor, the mean absolute error was 1.57 eV (47% of the mean size) in rev-vdW-DF2, 1.59 (47%) in r²SCAN+rVV10, 1.94 (57%) in optB88-vdW and 1.76 (52%) in RPBE. Every one was too far uphill in every method, so the methods' spread doesn't show this error. VASP repeated three of them in all but RPBE, and was a further 0.05 to 0.36 eV uphill (2% to 13% of the error). In rev-vdW-DF2, 93 differences between them of over 0.3 eV (5.1 on average) were 15% off, and 95% had the right sign. So rev-vdW-DF2 missed our pass mark (0.5 eV and 15%). For 3 that burn two precursors' ligands, the mean absolute error was 5.53 eV (8.9% of the mean size) in rev-vdW-DF2, 4.46 (7.1%) in r²SCAN+rVV10, 5.67 (9.1%) in optB88-vdW and 4.88 (7.8%) in RPBE. So rev-vdW-DF2 missed our pass mark (the same).", "Against 15 barriers of small molecules on Ru, Rh, Ir and NiAl, derived from measurements (three are those of functionals that match molecular beams, one of them RPBE), the mean absolute error was 0.41 eV (46% of the mean size) in rev-vdW-DF2, 0.50 (55%) in r²SCAN+rVV10, 0.35 (39%) in optB88-vdW and 0.16 (18%) in RPBE. On average rev-vdW-DF2 put the 7 from the gas 0.56 eV (77%) too low, the 5 splittings on the surface 0.29 eV (31%) too low and the 3 recombinations 0.28 eV (22%) too high. In rev-vdW-DF2, 29 differences between them of over 0.2 eV (0.87 on average) were 58% off, and 86% had the right sign. So rev-vdW-DF2 missed our pass mark (0.2 eV and 25%, with differences under 50% off and 85% right in sign). RPBE met it. Trends between faces are barely tested. No measured case had a halogen, a precursor or a large ligand, or was on Mo or a silicide.", "Against 9 binding energies of H, O and small molecules on Ru, Rh and Ir, derived from measurements, the mean absolute error was 0.33 eV (29% of the mean size) in rev-vdW-DF2, 0.49 (43%) in r²SCAN+rVV10, 0.33 (29%) in optB88-vdW and 0.29 (25%) in RPBE. In rev-vdW-DF2, all of them were too strong. RPBE's error is mostly that of NH₃ and two alkanes, which it binds too weakly or not at all. In rev-vdW-DF2, 7 differences between them of over 0.2 eV (0.61 on average) were 25% off, and 100% had the right sign. So rev-vdW-DF2 missed our pass mark (0.2 eV and 25%, with differences under 50% off and 85% right in sign). Trends between faces are barely tested. No measured case had a halogen, a precursor or a large ligand, or was on Mo or a compound."], "this_network": {"fragments": 80, "steps": {"with a saddle": 113, "with no saddle on their lowest proposed path": 1}, "layers": 15}, "how_steps_are_given": "Each functional's list is the reaction energy and the barrier (electronic, in eV), and log10 of the rate constant per second at 200, 300 and 400 °C. All are for the bare face, and count from reactants that lie apart, so crowding changes them. A rate is the constant times each reactant's coverage, and a landing's is for one site at its dose's pressure. The bonds and the prefactor are rev-vdW-DF2's, and the prefactor goes with the electronic barrier at 300 °C. The lists of fastest steps rank only scissions, chosen transfers and desorption, and not additions or most other reverse steps, which may be faster.", "cycle": {"simulation": "rev-vdW-DF2's at 125 °C", "outcome": "self-limited growth, off the film's composition, with solid C favoured", "its last cycle's balance for each Cu atom, to two figures, without traces but with side reactions, which an endless supply of gas can make huge": "0.5 [Cu(iPr-amd)]2(g) + 0.78 Al(CH3)3(g) → Cu(s) + 0.78 Al(iPr-amd)(CH3)2(g) + 0.19 HiPr-amd(g) + 0.39 C2H4(g) + 0.33 H2(g)", "route": "One closed route along that cycle's net flows, for one unit of Cu. Others run beside it, so its net reaction needn't be the balance.", "net": {"reaction": "1/2 [Cu(iPr-amd)]2(g) + 1/2 Al(CH3)3(g) → Cu(s) + 1/2 Al(iPr-amd)(CH3)2(g) + 1/2 HiPr-amd(g) + 1/4 C2H4(g)", "electronic energy, and free energy at 200, 300 and 400 °C with each gas at 1 bar, in eV": {"rev-vdW-DF2": [-1.11, -1.31, -1.35, -1.4], "r²SCAN+rVV10": [-1.24, -1.43, -1.48, -1.52], "optB88-vdW": [-1.06, -1.26, -1.3, -1.35], "RPBE": [-1.12, -1.31, -1.36, -1.4]}, "agreement": "The functionals agree on the sign at 300 °C, where they differ by up to 0.18 eV, or 13% of its mean size.", "by_other_methods": {"about": "Enthalpy at 298 K, partly from measurement. The gases and the solid's free atoms are in each method, in Gaussians, with rev-vdW-DF2's vibrations. The atoms condense by their elements' measured enthalpies of sublimation (CRC Handbook, 2000), and a compound forms from its elements in rev-vdW-DF2. It has no spin–orbit coupling, whose lowering of a heavy atom would put deposition further downhill. No rate or simulation uses it. Against the tabulated enthalpies of 12 reductions of gaseous halides and oxides by H₂, the mean absolute error was 0.46 eV (20% of the mean size) in ωB97M-V, 0.55 (23%) in ωB97M(2) and 0.35 (15%) in CCSD(T). So ωB97M-V missed our pass mark (0.5 eV and 15%). On the 26 reactions by which the slabs' methods were checked, the mean absolute error was 0.72 eV (21% of the mean size) in ωB97M-V, 0.85 (25%) in ωB97M(2) and 0.32 (9.4%) in CCSD(T). On the 3 that burn ligands, the mean absolute error was 1.68 eV (2.7% of the mean size) in ωB97M-V, 1.68 (2.7%) in ωB97M(2) and 0.32 (2.1%) in CCSD(T) (on the 1 that gave a value). No scored case had Rh or Ir.", "enthalpy_at_25_°C_eV": {"ωB97M-V": -1.08, "ωB97M(2)": -0.7}}}, "doses": [{"dose": "[Cu(iPr-amd)]2", "sum": "1/2 [Cu(iPr-amd)]2(g) + 1/2 CH3* → 1/2 Cu(s) + 1/2 Cu(iPr-amd)* + 1/2 HiPr-amd(g) + 1/4 C2H4(g)", "steps": [{"step": "[Cu(iPr-amd)]2(g) → 2 Cu(iPr-amd)*", "times": "1/2", "rev-vdW-DF2": [-4.53, 0.0, 3.6, 3.6, 3.5], "r²SCAN+rVV10": [-5.35, 0.0, 3.6, 3.6, 3.5], "optB88-vdW": [-4.58, 0.0, 3.6, 3.6, 3.5], "RPBE": [-1.78, 0.0, 3.6, 3.6, 3.5]}, {"step": "Cu(iPr-amd)* → Cu* + iPr-amd*", "times": "1/2", "rev-vdW-DF2": [0.0, 0.48, 7.9, 8.7, 9.3], "r²SCAN+rVV10": [0.11, 0.61, 6.4, 7.5, 8.3], "optB88-vdW": [-0.03, 0.42, 8.5, 9.2, 9.7], "RPBE": [-0.07, 0.43, 8.4, 9.1, 9.7], "bonds_at_the_saddle": "Cu–N 2.70 Å", "log10_prefactor": 12.9}, {"step": "CH3* → CH2* + H*", "times": "1/2", "rev-vdW-DF2": [0.57, 1.35, -0.9, 1.4, 3.0], "r²SCAN+rVV10": [0.5, 1.33, -0.6, 1.6, 3.2], "optB88-vdW": [0.6, 1.42, -1.6, 0.8, 2.5], "RPBE": [0.72, 1.47, -2.1, 0.4, 2.2], "bonds_at_the_saddle": "C–H 1.92 Å", "log10_prefactor": 13.3}, {"step": "iPr-amd* + H* → HiPr-amd*", "times": "1/2", "rev-vdW-DF2": [0.39, 1.16, 0.6, 2.7, 4.2], "r²SCAN+rVV10": [0.42, 1.39, -1.9, 0.7, 2.5], "optB88-vdW": [0.44, 1.18, 0.3, 2.5, 4.0], "RPBE": [-0.06, 0.99, 2.4, 4.2, 5.5], "bonds_at_the_saddle": "N–H 1.42 Å", "log10_prefactor": 12.9}, {"step": "HiPr-amd* → HiPr-amd(g)", "times": "1/2", "rev-vdW-DF2": [1.44, 1.44, 4.6, 7.0, 8.7], "r²SCAN+rVV10": [1.71, 1.71, 1.6, 4.6, 6.6], "optB88-vdW": [1.53, 1.53, 3.5, 6.2, 8.0], "RPBE": [0.2, 0.2, 13.0, 13.1, 13.1], "log10_prefactor": 19.7}, {"step": "2 CH2* → C2H4*", "times": "1/4", "rev-vdW-DF2": [-0.33, 0.53, 6.7, 7.7, 8.5], "r²SCAN+rVV10": [-0.13, 0.47, 7.4, 8.3, 9.0], "optB88-vdW": [-0.36, 0.57, 6.3, 7.4, 8.2], "RPBE": [-0.41, 0.47, 7.4, 8.3, 9.0], "bonds_at_the_saddle": "C–C 2.29 Å", "log10_prefactor": 12.4}, {"step": "C2H4* → C2H4(g)", "times": "1/4", "rev-vdW-DF2": [0.51, 0.51, 11.4, 12.2, 12.8], "r²SCAN+rVV10": [0.61, 0.61, 10.3, 11.4, 12.1], "optB88-vdW": [0.55, 0.55, 10.9, 11.8, 12.5], "RPBE": [-0.09, 0.0, 13.0, 13.1, 13.1], "log10_prefactor": 16.7}, {"step": "Cu* → Cu(s)", "times": "1/2", "reaction_energy_eV": {"rev-vdW-DF2": 0.0, "r²SCAN+rVV10": 0.02, "optB88-vdW": -0.02, "RPBE": 0.13}}]}, {"dose": "Al(CH3)3", "sum": "1/2 Cu(iPr-amd)* + 1/2 Al(CH3)3(g) → 1/2 Cu(s) + 1/2 Al(iPr-amd)(CH3)2(g) + 1/2 CH3*", "steps": [{"step": "Cu(iPr-amd)* → Cu* + iPr-amd*", "times": "1/2", "values": "as above"}, {"step": "Al(CH3)3(g) → Al(CH3)3*", "times": "1/2", "rev-vdW-DF2": [-0.87, 0.0, 5.0, 4.9, 4.9], "r²SCAN+rVV10": [-1.08, 0.0, 5.0, 4.9, 4.9], "optB88-vdW": [-0.9, 0.0, 5.0, 4.9, 4.9], "RPBE": [-0.03, 0.0, 0.4, 0.5, 0.7]}, {"step": "Al(CH3)3* → Al(CH3)2* + CH3*, with no saddle by assumption", "times": "1/2", "note": "Many starts of Al(CH3)3* fell apart as they relaxed on the learned potential PET-MAD, so the simulation lets it split and rejoin with no saddle, beside any path that has one. DFT didn't test that.", "reaction_energy_eV": {"rev-vdW-DF2": -0.31, "r²SCAN+rVV10": -0.38, "optB88-vdW": -0.32, "RPBE": -0.43}}, {"step": "Al(CH3)2* + iPr-amd* → Al(iPr-amd)(CH3)2*", "times": "1/2", "rev-vdW-DF2": [0.01, 0.2, 7.6, 8.0, 8.3], "r²SCAN+rVV10": [0.08, 0.24, 7.2, 7.6, 7.9], "optB88-vdW": [-0.05, 0.14, 8.2, 8.5, 8.7], "RPBE": [0.27, 0.44, 5.0, 5.8, 6.4], "bonds_at_the_saddle": "Al–N 2.87 Å", "log10_prefactor": 9.7}, {"step": "Al(iPr-amd)(CH3)2* → Al(iPr-amd)(CH3)2(g)", "times": "1/2", "rev-vdW-DF2": [0.99, 0.99, 10.3, 12.0, 13.1], "r²SCAN+rVV10": [1.15, 1.15, 8.7, 10.6, 12.0], "optB88-vdW": [1.15, 1.15, 8.7, 10.7, 12.0], "RPBE": [-1.0, 0.0, 13.0, 13.1, 13.1], "log10_prefactor": 20.7}, {"step": "Cu* → Cu(s)", "times": "1/2", "values": "as above"}]}]}, "competing_reactions": {"fastest_steps_of_each_reactant_and_ligand": {"Cu(iPr-amd)*": [{"step": "Cu(iPr-amd)* → Cu* + iPr-amd*", "values": "as above"}, {"step": "Cu(iPr-amd)* → Cu(CH3CH(CH3)NC(CH3)NC(CH3)CH3)* + H*", "rev-vdW-DF2": [0.5, 1.51, 0.2, 2.7, 4.4], "r²SCAN+rVV10": [0.61, 1.49, 0.4, 2.8, 4.5], "optB88-vdW": [0.46, 1.53, 0.0, 2.5, 4.2], "RPBE": [0.53, 1.47, 0.6, 3.0, 4.7], "bonds_at_the_saddle": "C–H 1.96 Å", "log10_prefactor": 15.9}, {"step": "Cu(iPr-amd)* + H* → Cu* + HiPr-amd*", "rev-vdW-DF2": [0.39, 1.39, -0.9, 1.6, 3.4], "r²SCAN+rVV10": [0.53, 1.62, -3.4, -0.4, 1.7], "optB88-vdW": [0.41, 1.45, -1.5, 1.1, 3.0], "RPBE": [-0.12, 1.25, 0.6, 2.9, 4.5], "bonds_at_the_saddle": "Cu–N 2.15 Å, N–H 1.46 Å", "log10_prefactor": 13.9}, {"step": "Cu(iPr-amd)* → Cu(iPr-amd)(g)", "rev-vdW-DF2": [4.47, 4.47, -26.4, -18.3, -12.6], "r²SCAN+rVV10": [5.14, 5.14, -33.5, -24.2, -17.7], "optB88-vdW": [4.53, 4.53, -27.0, -18.8, -13.1], "RPBE": [2.66, 2.66, -7.1, -2.4, 0.9], "log10_prefactor": 21.0}], "Al(CH3)3*": [{"step": "Al(CH3)3* → Al(CH3)2* + CH3*", "rev-vdW-DF2": [-0.31, 0.02, 12.6, 12.6, 12.7], "r²SCAN+rVV10": [-0.38, 0.01, 12.7, 12.7, 12.7], "optB88-vdW": [-0.32, 0.01, 12.7, 12.7, 12.7], "RPBE": [-0.43, 0.01, 12.7, 12.7, 12.7], "bonds_at_the_saddle": "Al–C 2.79 Å", "log10_prefactor": 12.8}, {"step": "Al(CH3)3* → Al(CH3)3(g)", "rev-vdW-DF2": [0.87, 0.87, 8.7, 10.1, 11.1], "r²SCAN+rVV10": [1.08, 1.08, 6.4, 8.3, 9.5], "optB88-vdW": [0.9, 0.9, 8.4, 9.9, 10.9], "RPBE": [0.03, 0.03, 13.0, 13.1, 13.1], "log10_prefactor": 17.8}], "iPr-amd*": [{"step": "iPr-amd* → CH3CH(CH3)NCCH3* + CH3CH(CH3)N*", "rev-vdW-DF2": [-0.44, 1.16, 0.2, 2.2, 3.6], "r²SCAN+rVV10": [-0.49, 1.37, -2.0, 0.4, 2.1], "optB88-vdW": [-0.53, 1.12, 0.7, 2.6, 4.0], "RPBE": [-0.49, 1.25, -0.8, 1.4, 2.9], "bonds_at_the_saddle": "C–N 1.93 Å", "log10_prefactor": 12.4}, {"step": "iPr-amd* → CH3CH(CH3)NC(CH3)NC(CH3)CH3* + H*", "rev-vdW-DF2": [0.27, 1.4, -0.4, 1.8, 3.5], "r²SCAN+rVV10": [0.09, 1.29, 0.7, 2.8, 4.3], "optB88-vdW": [0.29, 1.43, -0.7, 1.7, 3.3], "RPBE": [0.47, 1.51, -1.6, 0.9, 2.7], "bonds_at_the_saddle": "C–H 2.22 Å", "log10_prefactor": 14.2}, {"step": "iPr-amd* → CH3CH(CH3)NC(CH3)N* + CH3CHCH3*", "rev-vdW-DF2": [-0.43, 1.65, -2.8, 0.2, 2.2], "r²SCAN+rVV10": [-0.65, 1.75, -3.8, -0.7, 1.5], "optB88-vdW": [-0.5, 1.52, -1.4, 1.3, 3.2], "RPBE": [-0.63, 1.5, -1.1, 1.5, 3.4], "bonds_at_the_saddle": "N–C 2.51 Å", "log10_prefactor": 14.7}], "CH3*": [{"step": "CH3* → CH2* + H*", "values": "as above"}, {"step": "CH3* → CH3(g)", "rev-vdW-DF2": [2.19, 2.19, -6.5, -2.7, 0.0], "r²SCAN+rVV10": [2.18, 2.18, -6.4, -2.6, 0.1], "optB88-vdW": [2.18, 2.18, -6.4, -2.6, 0.0], "RPBE": [1.79, 1.79, -2.3, 0.8, 2.9], "log10_prefactor": 16.6}]}, "the_precursor_alone": {"about": "One dose and purge of the precursor on the clean face at 400 °C, in rev-vdW-DF2's simulation.", "gases_given_off_less_taken_up_per_nm2": {"CH3CH(CH3)NC(CH3)NC(CH3)CH3(g)": 20, "[Cu(iPr-amd)]2(g)": -18, "H2(g)": 16, "HiPr-amd(g)": 10, "CH3CH(CH3)NCHCH3(g)": 6.7, "CH3CCH(g)": 4.5, "HCN(g)": 1.3}, "left_on_each_nm2": {"Cu*": 6.5, "N*": 6.1, "CHCC*": 1.6, "C*": 0.95}, "one_of_its_routes": "2/5 CuAl2(s) + [Cu(iPr-amd)]2(g) → 4/5 Cu3Al(s) + HiPr-amd(g) + CH3CH(CH3)NC(CH3)NC(CH3)CH3(g)", "steps": [{"step": "[Cu(iPr-amd)]2(g) → 2 Cu(iPr-amd)*", "values": "as above"}, {"step": "Cu(iPr-amd)* → Cu* + iPr-amd*", "times": "2", "values": "as above"}, {"step": "iPr-amd* → CH3CH(CH3)NC(CH3)NC(CH3)CH3* + H*", "values": "as above"}, {"step": "iPr-amd* + H* → HiPr-amd*", "values": "as above"}, {"step": "HiPr-amd* → HiPr-amd(g)", "values": "as above"}, {"step": "CH3CH(CH3)NC(CH3)NC(CH3)CH3* → CH3CH(CH3)NC(CH3)NC(CH3)CH3(g)", "rev-vdW-DF2": [2.26, 2.26, -3.1, 1.0, 3.8], "r²SCAN+rVV10": [2.57, 2.57, -6.4, -1.7, 1.5], "optB88-vdW": [2.37, 2.37, -4.2, 0.1, 3.0], "RPBE": [0.4, 0.4, 13.0, 13.1, 13.1], "log10_prefactor": 20.9}, {"step": "Cu* → Cu(s)", "times": "2", "values": "as above"}, {"step": "3/5 CuAl2(s) → 1/5 Cu3Al(s) + Al*", "times": "2/3", "reaction_energy_eV": {"rev-vdW-DF2": 0.17, "r²SCAN+rVV10": 0.07, "optB88-vdW": 0.18, "RPBE": 0.17}}, {"step": "3 Cu(s) + Al* → Cu3Al(s)", "times": "2/3", "reaction_energy_eV": {"rev-vdW-DF2": -0.78, "r²SCAN+rVV10": -0.77, "optB88-vdW": -0.75, "RPBE": -0.78}}]}, "by_thermodynamics": {"about": "Each reactant's most favourable overall reaction by itself or with the film, whatever its rate, among the calculated solids and this network's gases, by rev-vdW-DF2's free energy at 300 °C.", "[Cu(iPr-amd)]2": {"reaction": "82/3 CuAl2(s) + [Cu(iPr-amd)]2(g) → 16/3 Al4C3(s) + 88/3 CuAl(s) + 4 AlN(s) + 17 H2(g)", "electronic energy, and free energy at 200, 300 and 400 °C with each gas at 1 bar, in eV": {"rev-vdW-DF2": [-14.04, -25.14, -26.61, -28.1], "r²SCAN+rVV10": [-17.19, -28.29, -29.75, -31.24], "optB88-vdW": [-18.0, -29.1, -30.56, -32.05], "RPBE": [-6.79, -17.88, -19.35, -20.84]}, "agreement": "The functionals agree on the sign at 300 °C, where they differ by up to 11.21 eV, or 42% of its mean size."}, "Al(CH3)3": {"reaction": "3 CuAl2(s) + Al(CH3)3(g) → Al4C3(s) + 3 CuAl(s) + 9/2 H2(g)", "electronic energy, and free energy at 200, 300 and 400 °C with each gas at 1 bar, in eV": {"rev-vdW-DF2": [-0.13, -2.18, -2.44, -2.7], "r²SCAN+rVV10": [-0.29, -2.34, -2.6, -2.87], "optB88-vdW": [-0.52, -2.57, -2.83, -3.1], "RPBE": [1.31, -0.74, -1.0, -1.27]}, "agreement": "The functionals agree on the sign at 300 °C, where they differ by up to 1.83 eV, or 83% of its mean size."}}, "decomposition_in_the_gas": {"method": "Single points in Gaussian bases in our DFT code, on PBE0-D3(BJ) structures, for the single steps that a search with the learned potential OrbMol-v2 found likeliest. Saddles have transition-state theory's rates, and bonds that break without one a ceiling, from rejoining at every collision. The rates are for 10 Pa of the vapour in 100 Pa of N2, and are forward ones alone, so less is lost where the products rejoin. Surfaces, chains and routes of several steps aren't counted, and can be far faster. Against 5 measured rates of silanes' and aluminium alkyls' eliminations at high pressure, the rates were off by a mean factor of 18.1 in ωB97M-V, 19.8 in PBE0-D3(BJ) and 86.0 in r²SCAN-D4. As free-energy barriers, in ωB97M-V, 8 differences between them of over 0.2 eV (0.68 on average) were 29% off, and 100% had the right sign. So ωB97M-V missed our pass mark (tenfold, with differences under 50% off and 85% right in sign). No transition metal's rate was checked, nor the slowing at low pressure. These rates aren't in the simulation.", "[Cu(iPr-amd)]2": {"fastest_at_400_°C": "Cu(iPr-amd) → CuH + CH3CH(CH3)NC(CH3)NC(CH3)CH3", "doubts": ["These are the rates of the route through single Cu(iPr-amd) alone, and neither the vapour's rate nor a ceiling on it: at 300 °C it's mostly oligomers, which may decompose far faster by themselves."], "log10 of the calculated channels' forward rate per second at 200, 300 and 400 °C": {"ωB97M-V": [-9.6, -4.2, -0.9], "PBE0-D3(BJ)": [-11.1, -5.0, -1.5], "r²SCAN-D4": [-12.3, -6.6, -3.1], "ωB97M(2)": [-13.4, -6.9, -2.8]}, "notes_on_the_results": {"doubts": ["The splitting of Cu2(iPr-amd)2 isn't counted as decomposition. In ωB97M-V, under 0.1% of the formula units in 10 Pa are single Cu(iPr-amd) at 100 °C, and under 0.1% at 400 °C. The total lacks their reactions with each other, and the oligomers' own channels."]}}, "Al(CH3)3": {"fastest_at_400_°C": "Al(CH3)3 → Al(CH3)2 + CH3", "log10 of a ceiling on the calculated channels' forward rate per second at 200, 300 and 400 °C": {"ωB97M-V": [-21.6, -14.8, -9.9], "PBE0-D3(BJ)": [-18.9, -12.6, -8.1], "r²SCAN-D4": [-17.6, -11.4, -7.1], "ωB97M(2)": [-21.1, -14.3, -9.6], "CCSD(T)": [-20.3, -13.7, -9.0]}}}}, "simulated_growth": {"about": "Simulated every 25 °C. Growth is the metal's atoms a nm² in the last cycle, and counts from 0.15. It's unlimited, as in chemical vapour deposition, if it's over 30 or if a dose of the precursor by itself still deposits over a quarter as much after 200 to 1,900 s of it, on the shared steps, which lack any traps or routes that this cycle's add. That deposit may then still be changing, by tenfold or more. What one reactant deposits otherwise is named at about that share, and etching is a net loss of the metal. Such rates assume an endless supply of gas. Self-limited growth needn't be saturated, since the cycle may clear the residues that stop a reactant by itself. A window is where growth is self-limited, the metal's share of the deposit is within 9 at.% of the film's, the precursor doesn't go on depositing with its residues, and no foreign solid is named. One is named only if it's favoured at the end of every dose (in unlimited growth, of the precursor's), among the elements and the incomplete set of compounds, nearly all binary, that were calculated. The face also has to hold over one atom a nm² of each of its foreign elements, even if only in whole ligands, so a solid may be favoured within a window too. Of several, the one that gains most for each of its atoms is named, though another may be more stable. Where the cycles swing, and no solid passes that test in all of them, one that passes it in over half of them is named. All four functionals put every checked deposition from a halide, a carbonyl or RuO4 too far uphill, by about half of its enthalpy's mean size, so a lack of growth, or etching, may be false even where they agree.", "doubt": "Any metal from the precursor by itself grows at this compound face's rates, though it would soon cover the face, so such growth may be false. As the precursor lands, a ligand already lets go of much of its hold on the metal, so its binding includes that, and its first barriers aren't those of the whole molecule. Whether a search finds such a form is partly chance, and can make similar precursors' binding differ by over 2 eV. The precursor's carbon has no sink in the model's main runs, so any that stays shuts the face, and limits the growth by assumption. A lack of deposition by the precursor alone, or a window's upper end, is therefore no sign that it's stable. In the other limit, if its carbon can also become graphite with no barrier, which may be too easy, the precursor alone first goes on depositing at 400 °C in rev-vdW-DF2. Only bare C atoms and chains become graphite, so any other fragments can jam the face, and delay that by over 100 K. Growth counts as self-limited at 275 °C in RPBE, though it's unlimited at a lower temperature. Only thresholds tell the two apart, so it may still rise in step with the dose. At 225 and 300 °C in rev-vdW-DF2 the cycles don't settle, but swing, and their mean is given. Such swings need the model's uniform layer, and may not be real. In rev-vdW-DF2 at 300 and 350 to 400 °C a dose converts or removes nearly all of the main solid in the one layer within reach, so with a deeper reach it might go on. Near or below the simulated amounts of Cu*, C* and N*, DFT's layers rebuild the face or react, so their saturation is unsure, and a real face may go on reacting.", "rev-vdW-DF2": {"outcomes": {"50 to 75 °C": "no growth of CuAl2, with solid C favoured", "100 to 125 °C": "self-limited growth, off the film's composition, with solid C favoured", "150 °C": "no growth of CuAl2, with solid C favoured", "175 °C": "no growth of CuAl2, with solid C favoured; the co-reactant by itself, from the clean face, goes on depositing its own metal", "200 to 225 °C": "growth, off the film's composition, with solid C favoured; the co-reactant by itself, from the clean face, goes on depositing its own metal", "250 to 275 °C": "no growth of CuAl2, with solid C favoured; the co-reactant by itself, from the clean face, goes on depositing its own metal", "300 °C": "growth, off the film's composition, with solid C favoured; a dose converts or removes nearly all of the main solid within reach, so the amounts may depend on that assumed depth; the co-reactant by itself, from the clean face, goes on depositing its own metal", "325 °C": "growth, off the film's composition, with solid AlN favoured; the co-reactant by itself, from the clean face, goes on depositing its own metal", "350 °C": "growth, with solid AlN favoured; a dose converts or removes nearly all of the main solid within reach, so the amounts may depend on that assumed depth; the co-reactant by itself, from the clean face, goes on depositing its own metal", "375 °C": "unlimited growth, with solid AlN favoured; a dose converts or removes nearly all of the main solid within reach, so the amounts may depend on that assumed depth; the co-reactant by itself, from the clean face, goes on depositing its own metal", "400 °C": "unlimited growth, off the film's composition, with solid AlN favoured; a dose converts or removes nearly all of the main solid within reach, so the amounts may depend on that assumed depth; the co-reactant by itself, from the clean face, goes on depositing its own metal", "425 to 475 °C": "unlimited growth, off the film's composition, with solid C favoured; a dose converts or removes nearly all of the main solid within reach, so the amounts may depend on that assumed depth; the co-reactant by itself, from the clean face, goes on depositing its own metal", "500 to 650 °C": "unlimited growth, off the film's composition, with solid C favoured; the co-reactant by itself, from the clean face, goes on depositing its own metal"}, "°C": [100, 150, 200, 250, 300, 350, 400], "Cu in a cycle": [0.2, 0.041, 0.38, 0.015, 1.0, 16, 49], "Al in a cycle": [0, 0, 0.0066, 0.0074, 0.72, 23, 630], "Cu from the precursor alone, with no sink for its carbon": [0.013, 0.0077, 0.006, 0.03, 0.029, 0.73, 6.1], "Cu from the precursor alone, if its residues can form solids, and its carbon graphite, with no barrier": [0.013, 0.0077, 0.0075, 0.043, 0.029, 0.0089, 0.15], "atoms from Al(CH3)3 alone, in one dose after a long exposure of the clean face": [0, 0.047, 0.86, 10, 70, 330, 1100], "still_changing_in_the_last_cycle": "125 to 150, 200 and 250 to 275 °C", "earlier_cycles_that_did_grow_where_the_last_doesn't,_if_ten_or_more": {"50 °C": 14, "75 °C": 12, "150 °C": 41, "175 °C": 18, "250 °C": 45}, "where_the_layer_swings_from_cycle_to_cycle_so_that_the_last_ones'_mean_is_given": "225 and 300 to 325 °C", "C left in broken ligands by its first dose": [0.39, 4.0, 13, 12, 5.1, 4.9, 5.9], "at_75_°C_where_the_cycles_give_no_growth": {"left_on_each_nm2": {"CH3*": 7.0, "Cu*": 6.5, "H*": 1.1}, "most_limiting_step": "CH3* → CH2* + H*, in the dose and purge of Al(CH3)3. Its barrier on the bare face is 1.35 eV. Made ten times faster both ways, it raises the growth a few cycles later from 0.022 to 0.14, the most of 10 tried that pile up no residue. Over the last 20 of 200 more cycles the mean growth is 0.14 with that haste, and 0.022 without."}}, "r²SCAN+rVV10": {"outcomes": {"50 to 75 °C": "no growth of CuAl2, with solid C favoured", "100 to 125 °C": "self-limited growth, off the film's composition, with solid C favoured", "150 °C": "growth, off the film's composition, with solid C favoured; the co-reactant by itself, from the clean face, goes on depositing its own metal", "175 to 200 °C": "growth, off the film's composition, with solid C favoured; a dose converts or removes nearly all of the main solid within reach, so the amounts may depend on that assumed depth; the co-reactant by itself, from the clean face, goes on depositing its own metal", "225 to 275 °C": "growth, off the film's composition, with solid AlN favoured; the co-reactant by itself, from the clean face, goes on depositing its own metal", "300 to 325 °C": "unlimited growth, off the film's composition, with solid C favoured; a dose converts or removes nearly all of the main solid within reach, so the amounts may depend on that assumed depth; the co-reactant by itself, from the clean face, goes on depositing its own metal", "350 °C": "unlimited growth, off the film's composition, with solid AlN favoured; a dose converts or removes nearly all of the main solid within reach, so the amounts may depend on that assumed depth; the co-reactant by itself, from the clean face, goes on depositing its own metal", "375 °C": "unlimited growth, off the film's composition, with solid AlN favoured; the co-reactant by itself, from the clean face, goes on depositing its own metal", "400 to 650 °C": "the cycles deposit an excess of the co-reactant's metal, with solid C favoured; the co-reactant by itself, from the clean face, goes on depositing its own metal"}, "°C": [100, 150, 200, 250, 300, 350, 400], "Cu in a cycle": [0.78, 0.25, 2.3, 8.3, 140, 4500, 0], "Al in a cycle": [0, 0.088, 1.0, 4.2, 130, 3600, 69], "Cu from the precursor alone, with no sink for its carbon": [0.015, 0.024, 0.059, 0, 0.0075, 37, 250], "Cu from the precursor alone, if its residues can form solids, and its carbon graphite, with no barrier": [0.015, 0.024, 0.059, 0, 0.97, 0.19, 2.5], "atoms from Al(CH3)3 alone, in one dose after a long exposure of the clean face": [0.011, 0.52, 10, 110, 770, 4000, 16000], "still_changing_in_the_last_cycle": "225 and 275 °C", "earlier_cycles_that_did_grow_where_the_last_doesn't,_if_ten_or_more": {"50 °C": 20, "75 °C": 33}, "C left in broken ligands by its first dose": [0, 6.9, 14, 9.1, 5.1, 4.4, 0.82], "at_75_°C_where_the_cycles_give_no_growth": {"left_on_each_nm2": {"CH3*": 7.9, "Cu*": 6.5, "H*": 4.3}, "most_limiting_step": "CH3* → CH2* + H*, in the dose and purge of Al(CH3)3. Its barrier on the bare face is 1.33 eV. Made ten times faster both ways, it raises the growth a few cycles later from 0.12 to 0.34, the most of 9 tried that pile up no residue. Over the last 20 of 200 more cycles the mean growth is 0.36 with that haste, and 0.12 without."}}, "optB88-vdW": {"outcomes": {"50 to 200 °C": "no growth of CuAl2, with solid C favoured", "225 to 300 °C": "growth, off the film's composition, with solid C favoured; the co-reactant by itself, from the clean face, goes on depositing its own metal", "325 °C": "growth, off the film's composition, with solid C favoured; a dose converts or removes nearly all of the main solid within reach, so the amounts may depend on that assumed depth; the co-reactant by itself, from the clean face, goes on depositing its own metal", "350 °C": "growth, off the film's composition, with solid AlN favoured; the co-reactant by itself, from the clean face, goes on depositing its own metal", "375 °C": "growth, off the film's composition, with solid AlN favoured; a dose converts or removes nearly all of the main solid within reach, so the amounts may depend on that assumed depth; the co-reactant by itself, from the clean face, goes on depositing its own metal", "400 °C": "unlimited growth, off the film's composition, with solid C favoured; a dose converts or removes nearly all of the main solid within reach, so the amounts may depend on that assumed depth; the co-reactant by itself, from the clean face, goes on depositing its own metal", "425 to 450 °C": "unlimited growth, off the film's composition, with solid AlN favoured; a dose converts or removes nearly all of the main solid within reach, so the amounts may depend on that assumed depth; the co-reactant by itself, from the clean face, goes on depositing its own metal", "475 to 525 °C": "unlimited growth, off the film's composition, with solid C favoured; a dose converts or removes nearly all of the main solid within reach, so the amounts may depend on that assumed depth; the co-reactant by itself, from the clean face, goes on depositing its own metal", "550 to 650 °C": "unlimited growth, off the film's composition, with solid C favoured; the co-reactant by itself, from the clean face, goes on depositing its own metal"}, "°C": [100, 150, 200, 250, 300, 350, 400], "Cu in a cycle": [0.033, 0.028, 0.099, 0.51, 2.1, 6.4, 32], "Al in a cycle": [0, 0, 0, 0.017, 0.83, 4.0, 33], "Cu from the precursor alone, with no sink for its carbon": [0.0083, 0, 0.023, 0.02, 0.03, 0.23, 1.9], "Cu from the precursor alone, if its residues can form solids, and its carbon graphite, with no barrier": [0.0083, 0, 0.024, 0.021, 0.027, 0, 0.022], "atoms from Al(CH3)3 alone, in one dose after a long exposure of the clean face": [0, 0, 0.11, 1.4, 11, 59, 250], "still_changing_in_the_last_cycle": "125 and 175 °C", "earlier_cycles_that_did_grow_where_the_last_doesn't,_if_ten_or_more": {"50 °C": 11, "75 °C": 12, "100 °C": 14, "125 °C": 52, "150 °C": 20, "175 °C": 19, "200 °C": 50}, "C left in broken ligands by its first dose": [0.2, 7.2, 7.8, 3.7, 0.48, 0.92, 1.2], "at_200_°C_where_the_cycles_give_no_growth": {"left_on_each_nm2": {"N*": 7.9, "Cu*": 6.5, "CH3C(CH)N*": 1.1, "NH*": 0.071}, "most_limiting_step": "CH3* → CH3(g), in the dose and purge of Al(CH3)3. Its barrier on the bare face is 2.18 eV. Made ten times faster both ways, it raises the growth a few cycles later from 0.099 to 0.27, the most of 9 tried that pile up no residue. Over the last 20 of 200 more cycles the mean growth is 0.27 with that haste, and 0.098 without."}}, "RPBE": {"outcomes": {"50 to 125 °C": "no growth of CuAl2, with solid C favoured", "150 to 200 °C": "self-limited growth, off the film's composition, with solid C favoured", "225 to 250 °C": "unlimited growth, off the film's composition, with solid C favoured", "275 °C": "self-limited growth, off the film's composition, with solid C favoured", "300 to 325 °C": "growth, off the film's composition, with solid AlN favoured; the co-reactant by itself, from the clean face, goes on depositing its own metal", "350 to 375 °C": "growth, with solid AlN favoured; the co-reactant by itself, from the clean face, goes on depositing its own metal", "400 °C": "growth, off the film's composition, with solid AlN favoured; the co-reactant by itself, from the clean face, goes on depositing its own metal", "425 to 475 °C": "the cycles deposit an excess of the co-reactant's metal, off the film's composition, with solid AlN favoured; a dose converts or removes nearly all of the main solid within reach, so the amounts may depend on that assumed depth; the co-reactant by itself, from the clean face, goes on depositing its own metal", "500 to 525 °C": "unlimited growth, off the film's composition, with solid AlN favoured; a dose converts or removes nearly all of the main solid within reach, so the amounts may depend on that assumed depth; the co-reactant by itself, from the clean face, goes on depositing its own metal", "550 to 575 °C": "unlimited growth, off the film's composition, with solid AlN favoured; the co-reactant by itself, from the clean face, goes on depositing its own metal", "600 to 625 °C": "unlimited growth, with solid AlN favoured; the co-reactant by itself, from the clean face, goes on depositing its own metal", "650 °C": "unlimited growth, off the film's composition, with solid AlN favoured; the co-reactant by itself, from the clean face, goes on depositing its own metal"}, "°C": [100, 150, 200, 250, 300, 350, 400], "Cu in a cycle": [0.0093, 0.16, 0.21, 0.35, 1.1, 1.9, 7.6], "Al in a cycle": [0, 0, 0.042, 0.16, 0.63, 3.9, 29], "Cu from the precursor alone, with no sink for its carbon": [0, 0.016, 0.024, 0.17, 0.029, 0.038, 0.12], "Cu from the precursor alone, if its residues can form solids, and its carbon graphite, with no barrier": [0, 0.016, 0.024, 0.17, 0.027, 0.029, 0.026], "atoms from Al(CH3)3 alone, in one dose after a long exposure of the clean face": [0, 0, 0, 0.012, 0.32, 3.7, 30], "still_changing_in_the_last_cycle": "75 to 100, 150 to 175 and 250 °C", "earlier_cycles_that_did_grow_where_the_last_doesn't,_if_ten_or_more": {"50 °C": 19, "75 °C": 21, "100 °C": 57, "125 °C": 37}, "C left in broken ligands by its first dose": [0.032, 0.87, 5.2, 13, 8.6, 3.0, 0.096], "at_125_°C_where_the_cycles_give_no_growth": {"left_on_each_nm2": {"Cu*": 6.5, "CH3*": 2.4, "CH3C(CH3)N*": 0.17, "CH3CH(CH3)N*": 0.1}, "most_limiting_step": "Cu(iPr-amd)* → Cu(CH3CH(CH3)NC(CH3)NC(CH3)CH3)* + H*, in the dose and purge of [Cu(iPr-amd)]2. Its barrier on the bare face is 1.47 eV. Made ten times faster both ways, it raises the growth a few cycles later from 0.033 to 0.24, the most of 7 tried that pile up no residue. Over the last 20 of 200 more cycles the mean growth is 0.22 with that haste, and 0.028 without."}}, "rev-vdW-DF2, if every adsorbate crowds every other": {"50 to 150 °C": "no growth of CuAl2, with solid C favoured", "175 to 275 °C": "no growth of CuAl2, with solid AlN favoured", "300 °C": "no growth of CuAl2, with solid C favoured; the co-reactant by itself, from the clean face, goes on depositing its own metal", "325 to 350 °C": "no growth of CuAl2, with solid AlN favoured; the co-reactant by itself, from the clean face, goes on depositing its own metal", "375 °C": "growth, off the film's composition, with solid AlN favoured; the co-reactant by itself, from the clean face, goes on depositing its own metal", "400 °C": "growth, with solid AlN favoured; a dose converts or removes nearly all of the main solid within reach, so the amounts may depend on that assumed depth; the co-reactant by itself, from the clean face, goes on depositing its own metal", "425 °C": "growth; a dose converts or removes nearly all of the main solid within reach, so the amounts may depend on that assumed depth; the co-reactant by itself, from the clean face, goes on depositing its own metal", "450 °C": "growth, off the film's composition; a dose converts or removes nearly all of the main solid within reach, so the amounts may depend on that assumed depth; the co-reactant by itself, from the clean face, goes on depositing its own metal", "475 to 500 °C": "unlimited growth, off the film's composition, with solid AlN favoured; a dose converts or removes nearly all of the main solid within reach, so the amounts may depend on that assumed depth; the co-reactant by itself, from the clean face, goes on depositing its own metal", "525 to 625 °C": "unlimited growth, off the film's composition, with solid AlN favoured; the co-reactant by itself, from the clean face, goes on depositing its own metal", "650 °C": "unlimited growth, with solid AlN favoured; the co-reactant by itself, from the clean face, goes on depositing its own metal"}}, "one_simulated_cycle": {"about": "Cycle 100 of rev-vdW-DF2's simulation at 125 °C, on each nm². Only the largest amounts are given.", "doses": [{"dose": "[Cu(iPr-amd)]2", "gases_given_off_less_taken_up": {"[Cu(iPr-amd)]2(g)": -0.29, "HiPr-amd(g)": 0.11, "C2H4(g)": 0.092, "H2(g)": 0.051, "Al(iPr-amd)(CH3)2(g)": 0.022, "CH3CH(CH3)NC(CH3)NC(CH3)CH3(g)": 0.013, "CH3CH(CH3)NCHCH3(g)": 0.0082}, "left_after_its_purge": {"Cu*": 6.5, "CH3*": 2.2, "CH3C(CH)N*": 1.6, "H*": 0.55, "CH3CH(CH3)N*": 0.41, "Cu(iPr-amd)*": 0.4}, "change_in_solids": {"Cu(s)": 0.24}}, {"dose": "Al(CH3)3", "gases_given_off_less_taken_up": {"Al(CH3)3(g)": -0.45, "Al(iPr-amd)(CH3)2(g)": 0.43, "H2(g)": 0.14, "C2H4(g)": 0.14}, "left_after_its_purge": {"Cu*": 6.5, "CH3*": 2.4, "CH3C(CH)N*": 1.6, "H*": 0.56, "CH3CH(CH3)N*": 0.41}, "change_in_solids": {"Cu(s)": 0.34}}], "atoms_still_piling_up_in_each_cycle": {"C": 0.016, "H": 0.0089, "N": 0.0082}}, "simulated_window_up_to_400_°C": {"rev-vdW-DF2": "none", "r²SCAN+rVV10": "none", "optB88-vdW": "none", "RPBE": "none", "agreement": "No functional has one.", "rev-vdW-DF2, if every adsorbate crowds every other": "none", "self-limited growth, without the window's other conditions": {"rev-vdW-DF2": "100 to 125 °C", "r²SCAN+rVV10": "100 to 125 °C", "optB88-vdW": "none", "RPBE": "150 to 200 and 275 °C"}}}